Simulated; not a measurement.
{"formula": "KAgNpS3", "space_group": "Cmcm", "property": "relaxed structure and formation energy", "method": {"name": "r²SCAN", "program": "dft", "known_error": "On compounds of Pa to Cm in our tests, with or without rVV10, it missed over 50 measured formation enthalpies by 0.07 to 0.08 eV per atom and 147 volumes by 2.2% on average."}, "notes": ["A learned potential took the relaxation's first steps, and DFT finished it. No distortion of lower symmetry was looked for, except any that an order of spins or orbitals brings, so the crystal may be unstable against one.", "The values with spin–orbit coupling rest on a further run, with no atom moved and the spins started along c. All the others leave it out. With Pa to Cm we haven't tested the coupling's effect on the formation energy against measurement, and it can differ much between functionals and between programs.", "The hull is built from a list of measured and predicted phases of these elements, in the same method. Most of those were relaxed by a learned potential and then loosely by DFT, which in a few left the potential's cell as it was.", "In our tests the cohesive energies of 22 transition metals missed by 0.4 eV per atom on average, and a compound carries its elements' errors in proportion.", "In our tests the cohesive energies of Th to Cm missed by up to 1 eV per atom.", "A label such as S1 counts that element's sites, in the structure's order.", "The formation energy is relative to bcc K, fcc Ag, α-Np and orthorhombic S₈.", "Our list of phases has no other structure of this formula, so none was compared.", "A partly filled 5f shell has several states in r²SCAN, and a calculation can end in one that is up to 0.1 eV per atom above the lowest, with another gap and another ranking of the magnetic orders.", "The moments on neptunium are the spins alone, without the orbital moment, which opposes the spin and is usually as large or larger. The real moments on neptunium, and their order, may be quite different, or they may vanish.", "Neptunium has no stable isotope, so this crystal is radioactive.", "With spin–orbit coupling a gap in r²SCAN is usually too narrow, so it needn't be nearer the real one than the gap without.", "r²SCAN can choose the wrong magnetic order, or give one to a crystal that really has none."], "caution": "Some of these results are doubtful; see the notes after them.", "values": {"formation_energy_eV_per_atom": -1.453, "energy_above_hull_meV_per_atom": 0, "cohesive_energy_eV_per_atom": 4.28, "band_gap_eV": 0.91, "gap_is_direct": true, "least_direct_gap_eV": 0.91, "density_g_per_cm3": 5.28, "volume_Å3_per_atom": 25.16, "magnetic_order": "ferromagnetic", "kind_of_order_is_decided_in_this_method": false, "net_moment_μB_per_formula_unit": 3.0, "formation_energy_with_spin_orbit_eV_per_atom": -1.444, "band_gap_with_spin_orbit_eV": 0.77, "dimensions_of_bonding": 3, "is_polar": false, "nearest_neighbours_Å": {"Ag–S": 2.46, "Np–S": 2.74, "K–S": 3.22}, "neighbours": {"K": "8 S (2 at 3.22, 2 at 3.44 and 4 at 3.56 Å)", "Ag": "4 S (2 at 2.46 and 2 at 2.55 Å) and 4 Np at 3.39 Å [AgS₄ tetrahedron, angles 106 to 126°]", "Np": "6 S (4 at 2.74 and 2 at 2.76 Å) and 4 Ag at 3.39 Å [NpS₆ octahedron, angles 83 to 97°]", "S1": "2 Ag at 2.55 Å, 2 Np at 2.76 Å and 2 K at 3.22 Å", "S2": "1 Ag at 2.46 Å, 2 Np at 2.74 Å and 3 K (1 at 3.44 and 2 at 3.56 Å)"}, "shortest_distances_of_other_pairs_Å": {"K–Ag": 3.64}, "lowest_mixture_of_other_formulas": [{"formula": "K2Ag2NpS4", "space_group": "C2/m", "share_of_atoms": 0.67, "formation_energy_eV_per_atom": -1.26, "structure_is_from": "Alexandria"}, {"formula": "Np3S5", "space_group": "Pnma", "share_of_atoms": 0.17, "formation_energy_eV_per_atom": -2.105, "structure_is_from": "the Materials Project"}, {"formula": "KNp2S6", "space_group": "Immm", "share_of_atoms": 0.128, "formation_energy_eV_per_atom": -1.582, "structure_is_by_analogy": true}, {"formula": "KAg5S3", "space_group": "P-62c", "share_of_atoms": 0.032, "formation_energy_eV_per_atom": -0.406, "structure_is_from": "the Materials Project"}], "energy_above_that_mixture_meV_per_atom": -36}, "measured": ["Measured at an unlisted temperature: a = 4.058 Å, b = 13.989 Å and c = 10.422 Å (Wells et al., Inorganic Chemistry, 2009; COD 4303825). The relaxed volume is 2.1% larger. In the measured cell, the relaxed fractional coordinates put every atom within 0.03 Å of its measured place.", "Measured: volume 24.65 Å³/atom (296 K, diffraction)."], "structure": {"cell": {"a": 4.104, "b": 14.027, "c": 10.491}, "sites": [["K", "4c", 0, 0.2612, 0.25], ["Ag", "4c", 0, 0.5465, 0.25], ["Np", "4a", 0, 0, 0], ["S", "4c", 0, 0.9382, 0.25], ["S", "8f", 0, 0.3743, 0.5404]], "relaxed_in": "r²SCAN", "before_relaxation": {"source": "a measured one from the Crystallography Open Database", "space_group": "Cmcm", "cell": {"a": 4.058, "b": 13.989, "c": 10.422}, "sites": [["K", "4c", 0, 0.2599, 0.25], ["Ag", "4c", 0, 0.5463, 0.25], ["Np", "4a", 0, 0, 0], ["S", "4c", 0, 0.9363, 0.25], ["S", "8f", 0, 0.373, 0.5388]]}}, "notes_on_the_results": {"notes": ["Another state ties with parallel spins, which are shown by convention.", "Through its 4 S, Ag shares edges with 4 Np, and corners with 2 Ag (Ag–S–Ag 107°). Through its 6 S, Np shares edges with 4 Ag and 2 Np, and corners with 2 Np (Np–S–Np 143°). That count leaves out K.", "The relaxed crystal is itself among the listed phases, one from the Materials Project, and the Materials Project or the COD lists a sample in its space group.", "The magnetic order is undecided, since the lowest states are too close to rank with confidence.", "The band gap is direct, at a point near k = (0.43, 1, 0). Both edges of the gap belong to the majority spin. r²SCAN puts the filled 5f levels of neptunium too high and the empty ones too low, so the real gap may be much wider than r²SCAN's. Here k is in the reciprocal axes of the conventional cell."]}, "run_times": {"relaxation_and_ground_state": ["r²SCAN single point, 4 runs (12 atoms): from 20 s (80 k-points, light settings) to 3.7 min (80 k-points, spin-polarised, light settings) on 4 vCPUs (AMD EPYC), summing to 11 min.", "r²SCAN single point, 11 runs (spin-polarised): from 25 s (24 atoms, 40 k-points, light settings) to 3.3 min (12 atoms, 192 k-points) on 16 vCPUs (AMD EPYC), summing to 15 min.", "r²SCAN relaxation (12 atoms, 80 k-points, spin-polarised, 7 steps): 86 s on 16 vCPUs (AMD EPYC).", "r²SCAN single point with band energies, 2 runs (12 atoms, 144 k-points, spin-polarised): 2.3 min (bands at 16 k-points) and 2.5 min (bands at 99 k-points) on 16 vCPUs (AMD EPYC).", "r²SCAN single point with band energies (12 atoms, 48 k-points, bands at 18 k-points, spin-polarised): 2.1 min on 4 vCPUs (AMD EPYC).", "r²SCAN+SOC single point with band energies, 2 runs (12 atoms, 48 k-points): 1.7 min (bands at 18 k-points) and 5.0 min (with a search for the band edges over many further k-points) on 16 vCPUs (AMD EPYC).", "Together these used 8.4 vCPU-hours."]}}